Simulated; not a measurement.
{"formula": "Sr2BiAs2", "space_group": "P4/mbm", "property": "Bader charges", "method": {"name": "r²SCAN+rVV10, with Bader's analysis of the density", "program": "our DFT code", "known_error": "In our tests on over 100 crystals, our DFT code's and VASP's mean charges of an element differed by 0.01 e in the median, and by about 0.3 e at most, in perchlorates, where our DFT code's match a calculation with all the electrons."}, "notes": ["A Bader charge is not an oxidation state: in a salt it's usually smaller, and in an alloy it also counts how the atoms share the space.", "Our own script averages the atoms' charges, and gives any maximum of the density on a bond between two like atoms of a non-metal or metalloid to those atoms.", "Electrons between the atoms, as in an electride, count as an atom's unless the density has a maximum there.", "The values leave out spin–orbit coupling."], "structure": {"cell": {"a": 8.188, "c": 4.235}, "sites": [["Sr", "4g", 0.1475, 0.6475, 0], ["Bi", "2b", 0, 0, 0.5], ["As", "4h", 0.34, 0.84, 0.5]], "relaxed_in": "r²SCAN+rVV10", "starting_structure": "a calculated one from the Alexandria database"}, "values": {"mean_charges_e": {"Sr": 1.39, "Bi": 0.01, "As": -1.4}, "mean_basin_volumes_Å3": {"Sr": 19.4, "Bi": 35.6, "As": 33.8}}, "ground_state": {"method": "r²SCAN+rVV10", "program": "our DFT code", "energy_above_hull_meV_per_atom": 61, "magnetic_order": "none"}, "run_times": {"this_property": ["Our DFT code, r²SCAN+rVV10 single point with Bader charges (10 atoms, 300 k-points): 27 s on 4 vCPUs (AMD EPYC)."]}}